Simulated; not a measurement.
{"material": "amorphous Sn₅₀Al₃₁In₁₉ oxide", "family": "amorphous oxide semiconductors", "design": {"base": "Sn", "second": "Al", "second_percent": 31, "third": "In", "third_percent": 19, "fourth": null, "fourth_percent": 0}, "nominal_atomic_percent": {"Al": 11.27, "In": 6.91, "O": 63.64, "Sn": 18.18}, "method": "One cell of this glass, which learned potentials quenched from the melt and DFT then relaxed. One cell's values scatter about the glass's. Springs kept the hot anions from pairing. So fast a quench leaves more disorder than a real glass has, and the composition may really crystallise or unmix. VASP then calculated the cells in r²SCAN+rVV10 at one k-point, without spin. A cell counts as relaxed if no force is over 0.15 eV/Å. A learned potential proposes how the ions follow a strain or a field, and directions in which it slides are pinned. That can leave one cell's modulus a fifth too high. The moduli are Voigt's averages, an upper bound. Neighbours are counted within 1.32 times the cation's usual distance to its three nearest anions, and their means are over the cations. The mean bond length averages each kind of bond's median. The formation energy is from the elements' crystals and molecules, whose runs had their own cutoff and k-meshes, with no correction. The electrons' responses are plain r²SCAN's. The spectrum is of independent electrons on a finer mesh, with the empty bands raised by HSE06's shift. Tauc's line is fitted where α is 30,000 to 200,000 per cm, and no gap is given where it ends well below the cells' lowest transitions. The index is at 633 nm, from ε∞ in a finite field, with that spectrum's dispersion.", "check_against_measurements": {"summary": "Against measurements on dense films and bulk glasses of oxides and oxynitrides, this method's mean error, and its root-mean-square error in a change, were: density 1% low and 5% (45 cases); Young's modulus 18% low and 21% (29 cases); index 1% high and 3% (34 cases); dielectric constant κ 3% low and 37% (76 cases); Tauc gap 13% low and 23% (31 cases, and 1 with no value). Over amorphous materials of all sorts, they were 1% high and 2% for 50 bond lengths, and 1% high and 13% for 53 coordination numbers. No formation energy or thermal conductivity was compared.", "properties": {"density": {"bar": "met", "least_change_taken_as_resolved": "12%"}, "Young's modulus": {"bar": "missed, with an error in a change of 21% (23% among films), against a bar of 11% and 64% for predicting no change", "least_change_taken_as_resolved": "26%"}, "refractive index": {"bar": "missed, with an error in a change of 4.1% among films, against a bar of 3.5% and 19% for predicting no change", "least_change_taken_as_resolved": "7%"}, "dielectric constant κ": {"bar": "missed, with an error in a change of 37% (45% among films), against a bar of 15% and 90% for predicting no change", "least_change_taken_as_resolved": "57%"}, "mean bond length": {"bar": "missed, with an error in a change of 2.7% among films, against a bar of 2% and 22% for predicting no change", "least_change_taken_as_resolved": "4%"}, "mean coordination number": {"bar": "missed, with an error in a change of 13% (15% among films), against a bar of 10% and 69% for predicting no change", "least_change_taken_as_resolved": "17%"}}}, "atoms_in_the_cell": {"Al": 11, "In": 7, "O": 63, "Sn": 18}, "density_g_per_cm3": 5.98, "youngs_modulus_gpa": 138.123, "mean_coordination": 5.722, "mean_bond_length_angstrom": 2.028, "formation_energy_ev_per_atom": -2.159, "static_dielectric_constant": 13.757, "refractive_index": 1.993, "bulk_modulus_gpa": 116.164, "shear_modulus_gpa": 53.05, "electronic_dielectric_constant": 3.811, "hse06_gap_between_levels_at_gamma_ev": 2.72, "failures": [], "structure_from_the_learned_potential": {"cubic_cell_side_angstrom": 10.581, "positions_angstrom": {"Al": [[0.006, 7.064, 4.013], [2.34, 8.808, 2.622], [4.889, 4.845, 3.702], [0.328, 9.819, 5.298], [2.2, 3.577, 4.175], [3.431, 10.524, 0.669], [8.814, 9.75, 0.413], [5.852, 10.461, 9.806], [9.556, 9.118, 8.342], [0.503, 4.981, 6.346], [6.524, 2.172, 4.779]], "In": [[1.222, 8.008, 10.426], [2.53, 5.048, 9.373], [4.404, 7.691, 10.172], [9.802, 2.437, 5.846], [8.116, 9.42, 5.22], [3.658, 2.317, 8.555], [2.011, 7.356, 7.016]], "O": [[4.049, 9.268, 3.09], [7.725, 8.786, 1.601], [0.575, 2.2, 1.032], [9.49, 4.499, 6.804], [2.126, 1.883, 3.644], [4.09, 1.021, 2.092], [1.829, 10.196, 1.531], [1.667, 9.915, 3.947], [0.675, 8.566, 8.478], [1.431, 7.341, 3.033], [4.431, 1.065, 10.208], [4.231, 6.496, 3.29], [2.708, 9.636, 9.853], [6.941, 5.761, 2.177], [1.399, 1.514, 8.413], [6.812, 1.065, 3.028], [2.891, 7.788, 1.164], [3.334, 4.168, 7.637], [3.846, 6.745, 6.21], [5.386, 8.976, 8.808], [0.155, 3.805, 9.613], [10.29, 0.807, 4.578], [4.972, 9.455, 0.68], [5.99, 5.796, 5.004], [8.986, 3.476, 2.166], [2.946, 3.22, 10.361], [6.284, 3.317, 0.948], [5.509, 3.296, 9.062], [6.366, 0.776, 8.317], [7.17, 0.662, 5.691], [6.1, 3.565, 3.648], [8.937, 7.158, 8.078], [7.753, 4.489, 8.894], [1.285, 4.537, 2.894], [6.215, 3.208, 6.49], [9.897, 8.645, 4.363], [3.709, 0.568, 7.484], [3.795, 4.142, 2.378], [9.124, 1.935, 7.723], [8.419, 2.279, 10.132], [2.778, 7.114, 9.002], [8.025, 9.182, 9.289], [3.689, 4.249, 4.91], [6.869, 6.849, 10.323], [10.04, 10.437, 9.714], [9.365, 5.549, 0.254], [1.729, 9.392, 6.358], [4.257, 9.441, 5.555], [9.907, 8.228, 0.676], [8.234, 3.029, 4.69], [1.016, 3.549, 5.504], [7.057, 0.274, 0.5], [9.316, 6.12, 3.213], [4.833, 1.409, 5.108], [6.542, 8.713, 3.925], [9.33, 0.417, 1.765], [4.351, 5.641, 0.143], [9.648, 9.764, 6.686], [6.645, 8.574, 6.533], [1.421, 5.676, 0.522], [0.734, 6.47, 5.49], [5.71, 6.032, 8.158], [0.943, 5.642, 7.95]], "Sn": [[10.286, 1.822, 9.502], [7.879, 4.61, 3.508], [6.144, 9.841, 2.288], [8.352, 6.927, 1.333], [2.699, 5.918, 2.083], [4.38, 2.729, 1.063], [4.898, 4.902, 6.595], [6.147, 4.946, 10.065], [3.501, 0.385, 4.113], [7.261, 2.614, 8.217], [5.507, 10.52, 6.672], [5.025, 7.69, 4.838], [6.961, 7.676, 8.363], [0.09, 4.182, 1.147], [9.558, 5.298, 8.703], [1.993, 10.234, 8.132], [7.837, 1.927, 1.442], [0.557, 0.865, 2.619]]}}, "structure_relaxed_by_dft": {"cubic_cell_side_angstrom": 10.564, "positions_angstrom": {"Al": [[0.012, 7.05, 4.002], [2.349, 8.788, 2.616], [4.876, 4.818, 3.693], [0.333, 9.804, 5.292], [2.187, 3.574, 4.17], [3.441, 10.498, 0.664], [8.787, 9.744, 0.412], [5.862, 10.443, 9.784], [9.536, 9.114, 8.335], [0.497, 4.968, 6.338], [6.511, 2.149, 4.763]], "In": [[1.216, 7.985, 10.411], [2.516, 5.033, 9.351], [4.406, 7.677, 10.137], [9.773, 2.418, 5.841], [8.106, 9.413, 5.205], [3.648, 2.305, 8.54], [2.019, 7.345, 6.997]], "O": [[4.06, 9.264, 3.064], [7.698, 8.773, 1.589], [0.567, 2.203, 1.037], [9.454, 4.505, 6.793], [2.125, 1.883, 3.628], [4.098, 1.017, 2.088], [1.837, 10.185, 1.526], [1.671, 9.89, 3.938], [0.67, 8.548, 8.466], [1.43, 7.327, 3.013], [4.434, 1.063, 10.189], [4.231, 6.481, 3.296], [2.708, 9.618, 9.836], [6.923, 5.736, 2.15], [1.383, 1.515, 8.386], [6.807, 1.056, 3.04], [2.901, 7.781, 1.155], [3.312, 4.153, 7.618], [3.859, 6.727, 6.199], [5.371, 8.983, 8.754], [0.157, 3.808, 9.598], [10.279, 0.806, 4.566], [4.983, 9.43, 0.658], [6.011, 5.758, 4.981], [8.965, 3.487, 2.177], [2.92, 3.205, 10.348], [6.276, 3.308, 0.946], [5.484, 3.308, 9.056], [6.348, 0.792, 8.305], [7.152, 0.649, 5.69], [6.082, 3.537, 3.627], [8.926, 7.164, 8.085], [7.735, 4.492, 8.894], [1.285, 4.538, 2.887], [6.203, 3.2, 6.483], [9.885, 8.624, 4.365], [3.692, 0.554, 7.47], [3.786, 4.139, 2.368], [9.103, 1.939, 7.718], [8.407, 2.288, 10.131], [2.787, 7.101, 8.975], [7.989, 9.188, 9.266], [3.683, 4.228, 4.904], [6.84, 6.857, 10.306], [10.019, 10.422, 9.701], [9.343, 5.546, 0.262], [1.733, 9.382, 6.343], [4.258, 9.411, 5.531], [9.881, 8.22, 0.669], [8.213, 3.016, 4.681], [1.005, 3.533, 5.497], [7.048, 0.287, 0.508], [9.291, 6.114, 3.219], [4.825, 1.4, 5.108], [6.549, 8.683, 3.908], [9.316, 0.411, 1.767], [4.329, 5.628, 0.153], [9.633, 9.764, 6.678], [6.637, 8.522, 6.499], [1.412, 5.68, 0.515], [0.756, 6.444, 5.466], [5.698, 6.018, 8.15], [0.936, 5.643, 7.938]], "Sn": [[10.264, 1.826, 9.489], [7.843, 4.618, 3.53], [6.123, 9.826, 2.289], [8.336, 6.923, 1.339], [2.713, 5.911, 2.061], [4.37, 2.726, 1.056], [4.892, 4.879, 6.593], [6.142, 4.94, 10.083], [3.493, 0.389, 4.103], [7.243, 2.621, 8.211], [5.489, 10.484, 6.677], [5.048, 7.663, 4.836], [6.946, 7.661, 8.339], [0.085, 4.183, 1.153], [9.537, 5.3, 8.694], [1.978, 10.217, 8.124], [7.827, 1.932, 1.46], [0.559, 0.862, 2.613]]}}, "run_times": ["melt and quench on the learned potential PET-MAD-S 1.6 (with VASP's single points, to correct its pressure), 6 runs (99 atoms): 1,876 to 4,034 s each on 16 vCPUs (AMD EPYC, Intel Xeon).", "r²SCAN+rVV10 relaxation in VASP, 6 runs (99 atoms): 344 to 1,403 s each on 16 vCPUs (AMD EPYC).", "r²SCAN response to a field in VASP, 4 runs (99 atoms): 2,293 to 3,090 s each on 16 vCPUs (AMD EPYC).", "r²SCAN+rVV10 force constants in VASP, 4 runs (99 atoms): 1,146 to 1,672 s each on 16 vCPUs (AMD EPYC).", "r²SCAN+rVV10 elastic constants in VASP, 6 runs (99 atoms): 1,008 to 1,868 s each on 16 vCPUs (AMD EPYC).", "HSE06 levels in VASP, 4 runs (99 atoms): 242 to 303 s each on 16 vCPUs (AMD EPYC).", "r²SCAN optical spectrum in VASP, 4 runs (99 atoms): 1,478 to 4,275 s each on 16 vCPUs (AMD EPYC)."]}